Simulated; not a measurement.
{"formula": "BPO4", "space_group": "I-4", "property": "Seebeck coefficient against doping and temperature", "of": {"carriers": "holes"}, "method": {"name": "Boltzmann equation at a constant relaxation time, on r²SCAN's bands with spin–orbit coupling", "program": "The DFT code and BoltzTraP2 26.3.1"}, "notes": ["BoltzTraP2 interpolated the bands from 226 k-points that symmetry leaves distinct, and misses further points near the edges by about 1 meV.", "Each mass is that of one parabolic band with as many holes and the same conductivity or Seebeck coefficient.", "The values without an axis are for grains of all orientations side by side.", "While one sign of carrier conducts, the coefficient depends on how the relaxation time changes with energy, and not on its length. The second set of values has scattering in proportion to the density of states, which in doped crystals missed measurements by more, nearly always falling short, and sometimes had the wrong sign.", "Doping only moves the Fermi level in the static crystal's bands, which is crude at 10²¹ per cm³. Phonon drag and polarons are left out, and whether the crystal can be so doped or so heated isn't calculated.", "The remaining notes are on the crystal's structure and ground state.", "The gap in r²SCAN is typically 20 to 30% too narrow, by our tests."], "caution": "Some of these results are doubtful; see the notes after them.", "values": {"net_doping_per_cm3": [1e+18, 1e+19, 1e+20, 1e+21], "seebeck_coefficient_microvolt_per_K": {"300 K": [829, 630, 433, 240], "600 K": [895, 697, 498, 300], "900 K": [922, 724, 526, 327]}, "seebeck_coefficient_with_scattering_by_density_of_states_microvolt_per_K": {"300 K": [739, 540, 344, 162], "600 K": [846, 647, 449, 254], "900 K": [900, 702, 504, 307]}, "seebeck_coefficient_by_axis_microvolt_per_K": {"a": {"300 K": [835, 636, 439, 247], "600 K": [904, 706, 508, 310], "900 K": [932, 734, 535, 336]}, "c": {"300 K": [819, 620, 422, 228], "600 K": [875, 677, 478, 280], "900 K": [899, 701, 502, 303]}}, "conductivity_over_relaxation_time_1e18_per_ohm_m_s": {"300 K": [0.0067, 0.067, 0.66, 6.4], "600 K": [0.0042, 0.042, 0.42, 4.0], "900 K": [0.003, 0.03, 0.3, 2.9]}, "conductivity_over_relaxation_time_by_axis_1e18_per_ohm_m_s": {"a": {"300 K": [0.0064, 0.064, 0.63, 6.1], "600 K": [0.0042, 0.042, 0.42, 4.1], "900 K": [0.0032, 0.032, 0.31, 3.1]}, "c": {"300 K": [0.0073, 0.073, 0.73, 6.9], "600 K": [0.004, 0.04, 0.4, 3.9], "900 K": [0.0026, 0.026, 0.26, 2.5]}}, "fermi_level_below_the_valence_band_top_eV": {"300 K": [-0.18, -0.12, -0.06, 0.01], "600 K": [-0.43, -0.31, -0.19, -0.07], "900 K": [-0.7, -0.52, -0.34, -0.16]}, "conductivity_mass_in_electron_masses": {"300 K": [4.2, 4.2, 4.2, 4.4], "600 K": [6.8, 6.8, 6.8, 7.0], "900 K": [9.5, 9.5, 9.5, 9.7]}, "seebeck_mass_in_electron_masses": {"300 K": [13, 13, 13, 13], "600 K": [11, 11, 11, 11], "900 K": [9.2, 9.2, 9.2, 9.1]}, "highest_power_factor_over_relaxation_time_1e10_W_per_m_K2_s": {"300 K": 37, "600 K": 36, "900 K": 31}, "doping_at_that_power_factor_per_cm3": {"300 K": 1e+21, "600 K": 1e+21, "900 K": 1e+21}, "seebeck_coefficient_at_that_power_factor_microvolt_per_K": {"300 K": 240, "600 K": 300, "900 K": 327}, "gap_of_these_bands_eV": 8.26}, "structure": {"cell": {"a": 4.351, "c": 6.66}, "sites": [["B", "2a", 0, 0, 0], ["P", "2c", 0, 0.5, 0.25], ["O", "8g", 0.1387, 0.2414, 0.1231]], "relaxed_in": "r²SCAN", "starting_structure": "a measured one from the Crystallography Open Database"}, "ground_state": {"method": "r²SCAN", "program": "dft", "energy_above_hull_meV_per_atom": 0, "magnetic_order": "none"}, "notes_on_the_results": {"notes": ["The bands have a gap of 8.26 eV, against a gap of 8.26 eV without spin–orbit coupling.", "Within 0.3 eV of their top, the valence bands have maxima at the zone-boundary point k = (0, 0, 1) (one valley, shared by 2 bands), at the zone-boundary point k = (0.5, 0, 0.5) (4 valleys, 0.02 eV lower), at a point near k = (0.43, 0.36, 0.01) (4 valleys, 0.05 eV lower) and at the zone-boundary point k = (0.5, 0.5, 0) (2 valleys, with one spin, 0.14 eV lower). Here k is in the reciprocal axes of the conventional cell. Valleys with a barrier of under 15 meV between them count as one. Where the coupling parts the spins, a valley that is named for a point may lie beside it.", "The highest power factor is sought among the dopings of 10¹⁷ to 10²¹ per cm³ that give the coefficient the carriers' own sign, and leave the Fermi level within 0.5 eV of the gap. At 300, 600 and 900 K it is still rising at one of those limits."], "on_the_method": {"known_error": "In our only tests with gaps over 1 eV in r²SCAN, on three oxides and TiCoSb, whose gaps reach 2.2 eV, it fell short of all 14 measured coefficients, typically by a third."}}, "run_times": {"this_property": ["r²SCAN+SOC single point with band energies, 2 runs (6 atoms, 144 k-points): 5 s (bands at 87 k-points) and 8 s (bands at 155 k-points) on 16 vCPUs (AMD EPYC).", "r²SCAN+SOC single point with band energies (6 atoms, 144 k-points, bands at 24 k-points): 8 s on 4 vCPUs (AMD EPYC).", "BoltzTraP2, band interpolation and Boltzmann transport (6 atoms, 12 bands, 226 irreducible k-points): 13 s on 4 vCPUs (AMD EPYC).", "BoltzTraP2, band interpolation and search for valleys (6 atoms, 12 bands, 226 irreducible k-points): 4 s on 4 vCPUs (AMD EPYC).", "Together these used 5.1 vCPU-minutes."]}}